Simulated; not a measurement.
{"formula": "Sr3LuFeO6", "space_group": "R-3c", "property": "relaxed structure and formation energy", "method": {"name": "r²SCAN+U (U = 2.5 eV on Fe)", "program": "dft", "known_error": "On oxides and halides with a U in our tests, it missed measured formation enthalpies by 0.03 eV per atom and volumes by 1% on average. Its competing phases and elements may have used any of our builds. Put on one zero, their energies agreed within 0.13 meV per atom in nine of ten, but about one magnetic run in fifty ended in another state."}, "notes": ["A learned potential took the relaxation's first steps, and DFT finished it. No distortion of lower symmetry was looked for, except any that an order of spins or orbitals brings, so the crystal may be unstable against one.", "The hull is built from a list of measured and predicted phases of these elements, in the same method. Most of those were relaxed by a learned potential and then loosely by DFT, which in a few left the potential's cell as it was.", "The energies of the metals with a U, and of O₂, F₂ and Cl₂, each have a shift that is fitted to measured formation enthalpies.", "The formation energy is relative to fcc Sr (ferromagnetic in r²SCAN, unlike the real metal; the moments lower that metal by about 8 meV per Sr atom), hcp Lu (ferromagnetic in r²SCAN, unlike the real metal; the moments lower that metal by about 25 meV per Lu atom), Fe's fitted energy and O₂'s fitted energy.", "Our list of phases has no other structure of this formula, so none was compared.", "Its gap is called direct or indirect in the zone of the magnetic cell, which is twice as large as the crystal's primitive cell and folds its bands.", "In our tests on oxides, the gap in r²SCAN with a U missed measured ones by 0.5 eV on average, and was about as often too wide as too narrow.", "r²SCAN+U can choose the wrong magnetic order, or give one to a crystal that really has none."], "structure": {"cell": {"a": 9.792, "c": 11.231}, "sites": [["Sr", "18e", 0.3661, 0, 0.25], ["Lu", "6a", 0, 0, 0.25], ["Fe", "6b", 0, 0, 0], ["O", "36f", 0.0204, 0.1745, 0.3867]], "relaxed_in": "r²SCAN+U (U = 2.5 eV on Fe)", "before_relaxation": {"source": "a guess, made by putting other elements into another crystal's structure, and relaxing or resizing it with learned potentials", "space_group": "R-3c", "cell": {"a": 9.689, "c": 11.016}, "sites": [["Sr", "18e", 0.3691, 0, 0.25], ["Lu", "6a", 0, 0, 0.25], ["Fe", "6b", 0, 0, 0], ["O", "36f", 0.0203, 0.1722, 0.388]]}}, "values": {"formation_energy_eV_per_atom": -2.993, "energy_above_hull_meV_per_atom": 20, "band_gap_eV": 2.4, "gap_is_direct": true, "least_direct_gap_eV": 2.4, "density_g_per_cm3": 6.3, "volume_Å3_per_atom": 14.13, "magnetic_order": "antiferromagnetic", "kind_of_order_is_decided_in_this_method": true, "net_moment_μB_per_formula_unit": 0.0, "dimensions_of_bonding": 3, "is_polar": false, "nearest_neighbours_Å": {"Fe–O": 2.06, "Lu–O": 2.23, "Sr–O": 2.51}, "neighbours": {"Sr": "8 O at 2.51 to 2.75 Å", "Lu": "6 O at 2.23 Å [LuO₆ trigonal prism]", "Fe": "6 O at 2.06 Å [FeO₆ octahedron, angles 86 to 94°]", "O": "1 Fe at 2.06 Å, 1 Lu at 2.23 Å and 4 Sr at 2.51 to 2.75 Å"}, "shortest_distances_of_other_pairs_Å": {"Lu–Fe": 2.81, "Sr–Fe": 3.25, "Sr–Lu": 3.58, "Sr–Sr": 3.63}, "lowest_mixture_of_other_formulas": [{"formula": "Sr3Fe2O6", "space_group": "I4/mmm", "share_of_atoms": 0.5, "formation_energy_eV_per_atom": -2.55, "structure_is_from": "the Materials Project"}, {"formula": "SrLu2O4", "space_group": "Pnma", "share_of_atoms": 0.318, "formation_energy_eV_per_atom": -3.718, "structure_is_from": "the Materials Project"}, {"formula": "SrO", "space_group": "Fm-3m", "share_of_atoms": 0.182, "formation_energy_eV_per_atom": -3.05, "structure_is_from": "the Materials Project"}], "energy_above_that_mixture_meV_per_atom": 20}, "notes_on_the_results": {"notes": ["Through its 8 O, Sr shares faces with 4 Sr and 2 Fe, edges with 4 Sr and 3 Lu, and corners with 4 Sr, 2 Lu and 2 Fe. Through its 6 O, Lu shares faces with 2 Fe, edges with 9 Sr, and corners with 6 Sr. Through its 6 O, Fe shares faces with 6 Sr and 2 Lu, and corners with 6 Sr.", "The relaxed crystal is itself among the listed phases, one built by analogy with a form of Sr₃ErRhO₆.", "Occupations of the d shells' natural orbitals, out of 1 for each spin, with U = 2.5 eV on Fe: Fe, majority 1.00 × 2, 0.99 × 3 and minority 0.28 × 2, 0.11, 0.09 × 2."]}, "run_times": {"relaxation_and_ground_state": ["The learned potential PET-OMat, first guess at the structure, which DFT may not use (22 atoms): 8 s on 4 vCPUs (AMD EPYC).", "r²SCAN+U single point, 6 runs (22 atoms): from 15 s (3×3×3 k-mesh, light settings) to 24 s (32 k-points, spin-polarised) on 4 vCPUs (Intel Xeon), summing to 1.7 min.", "r²SCAN+U single point, 7 runs (spin-polarised): from 12 s (44 atoms, 10 k-points, light settings) to 62 s (44 atoms, 64 k-points) on 16 vCPUs (Intel Xeon), summing to 2.9 min.", "r²SCAN+U relaxation (22 atoms, 32 k-points, spin-polarised, 6 steps): 14 s on 16 vCPUs (Intel Xeon).", "r²SCAN+U single point (22 atoms, 32 k-points, spin-polarised): 1.7 min on 4 vCPUs (Intel Xeon).", "r²SCAN+U single point with band energies, 3 runs (44 atoms, 4×4×4 k-mesh, spin-polarised): from 45 s (bands at 6 k-points) to 93 s (bands at 28 k-points) on 16 vCPUs (Intel Xeon), summing to 3.4 min.", "Together these used 2.0 vCPU-hours."]}}